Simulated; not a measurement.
{"formula": "Ga4SnSb2Te", "space_group": "I-42m", "property": "Raman spectrum", "method": {"name": "harmonic modes at Γ, from force constants by displacements in r²SCAN+rVV10, and Born charges and Raman tensors by perturbation theory in r²SCAN, with Placzek's formula for a powder's areas at 532 nm and 300 K, off resonance", "program": "The DFT code, with our own scripts for the modes, their symmetries and their areas", "known_error": "In our tests on 40 insulators, half of 110 measured Raman lines were met within 1.4%, and nine in ten within 7%."}, "notes": ["Strongest means of largest area. Widths aren't calculated, and a narrow line may stand taller.", "Only a few kinds of bond are examined in naming a mode's motion, so it may also stretch others.", "Polar modes are given at their transverse frequencies, with only the Raman area that is scattered within about 15 cm⁻¹ of those. Their longitudinal and oblique waves scatter at other frequencies, and are left out of the lines, the total and the shares.", "The values leave out spin–orbit coupling.", "The remaining notes are on the crystal's structure and ground state.", "The ground state's two gaps alone don't show whether spin–orbit coupling has inverted the bands.", "Without spin–orbit coupling, a narrow gap in r²SCAN+rVV10 of a compound of Sb, Te, Hg or Tl can be too wide as well as too narrow.", "With spin–orbit coupling a gap in r²SCAN+rVV10 is usually too narrow, unless the bands are inverted, so it needn't be nearer the real one than the gap without."], "caution": "Some of these results are doubtful; see the notes after them.", "values": {"lines_allowed_by_symmetry": 14, "strongest_line_cm-1": null, "strongest_line_percent_of_area": null, "strongest_line_efficiency_1e-9_per_cm_per_sr": null, "total_efficiency_1e-9_per_cm_per_sr": null, "lines": [{"frequency_cm-1": 52, "symmetry": "E", "area_percent_of_strongest": null, "kinetic_energy_and_motion": "Ga 43%, Sb 29%"}, {"frequency_cm-1": 74, "symmetry": "E", "area_percent_of_strongest": null, "kinetic_energy_and_motion": "Ga 48%, Sb 23%, Sn 19%"}, {"frequency_cm-1": 76, "symmetry": "B1", "area_percent_of_strongest": null, "kinetic_energy_and_motion": "Sb 62%, Ga 38%"}, {"frequency_cm-1": 79, "symmetry": "B2", "area_percent_of_strongest": null, "kinetic_energy_and_motion": "Ga 38%, Sn 34%, Te 27%"}, {"frequency_cm-1": 130, "symmetry": "E", "area_percent_of_strongest": null, "kinetic_energy_and_motion": "Te 40%, Sb 38%, Sn 18%"}, {"frequency_cm-1": 139, "symmetry": "B2", "area_percent_of_strongest": null, "kinetic_energy_and_motion": "Te 52%, Sb 25%; stretches Ga–Te"}, {"frequency_cm-1": 166, "symmetry": "A1", "area_percent_of_strongest": null, "kinetic_energy_and_motion": "Ga 100%; stretches Ga–Te"}, {"frequency_cm-1": 180, "symmetry": "E", "area_percent_of_strongest": null, "kinetic_energy_and_motion": "Ga 46%, Sb 30%, Te 19%; stretches Ga–Te and Ga–Sb"}, {"frequency_cm-1": 182, "symmetry": "B2", "area_percent_of_strongest": null, "kinetic_energy_and_motion": "Ga 47%, Sb 36%"}, {"frequency_cm-1": 207, "symmetry": "B1", "area_percent_of_strongest": null, "kinetic_energy_and_motion": "Ga 62%, Sb 38%; stretches Ga–Sb"}, {"frequency_cm-1": 210, "symmetry": "A1", "area_percent_of_strongest": null, "kinetic_energy_and_motion": "Ga 100%"}, {"frequency_cm-1": 214, "symmetry": "E", "area_percent_of_strongest": null, "kinetic_energy_and_motion": "Ga 60%, Sb 37%; stretches Ga–Sb"}, {"frequency_cm-1": 232, "symmetry": "E", "area_percent_of_strongest": null, "kinetic_energy_and_motion": "Ga 62%, Sn 27%"}, {"frequency_cm-1": 241, "symmetry": "B2", "area_percent_of_strongest": null, "kinetic_energy_and_motion": "Ga 64%, Sn 28%"}], "optical_modes_by_where_symmetry_allows_them": {"Raman": "2A1 + 2B1", "Raman and infrared": "4B2 + 6E", "neither Raman nor infrared": "A2"}, "mean_electronic_permittivity": 15.64}, "structure": {"cell": {"a": 6.131, "c": 12.32}, "sites": [["Ga", "8i", 0.2408, 0.2408, 0.1265], ["Sn", "2a", 0, 0, 0], ["Sb", "4d", 0, 0.5, 0.25], ["Te", "2b", 0, 0, 0.5]], "relaxed_in": "r²SCAN+rVV10", "starting_structure": "a calculated one from the Alexandria database"}, "ground_state": {"method": "r²SCAN+rVV10", "program": "dft", "energy_above_hull_meV_per_atom": 21, "magnetic_order": "none"}, "notes_on_the_results": {"notes": ["In r²SCAN+rVV10 the least direct gap is only 0.46 eV, under our limit of 0.7 eV, below which a response of third order depends strongly on the gap, and may not be converged. So the lines' areas are unsettled, and nothing that rests on them counts as a value.", "By the unsettled areas, the line of largest area, at 232 cm⁻¹ and of symmetry E, has an efficiency of 26892 × 10⁻⁹ per cm and steradian, and 36% of the area of all the transverse lines. Together, they have 74541 × 10⁻⁹ per cm and steradian.", "With a least direct gap of only 0.46 eV in r²SCAN+rVV10, the Raman strengths are rough, and in our test a gap of 1.2 eV gave ZnO the wrong strongest line. They grow fast as a gap narrows, so any error in the gap shows in them, and a laser of 2.33 eV that is near the real gap, or above it, gives other strengths, by resonance.", "A separate calculation of its harmonic spectrum, by frozen waves, found no imaginary mode at its own wavevectors."]}, "run_times": {"this_property": ["r²SCAN+rVV10 finite-difference Γ-point phonons with their ground state (8 atoms, 200 k-points): 2.5 min on 16 vCPUs (AMD EPYC).", "r²SCAN DFPT permittivity and Born charges with their ground state (8 atoms, 200 k-points, further k-points of its own for the field's response): 2.6 min on 16 vCPUs (Intel Xeon).", "r²SCAN DFPT Raman tensors and χ⁽²⁾ with their ground state (8 atoms, 4×4×4 k-mesh, 7×7×7 k-mesh for the density and further k-points of its own for the field's response): 44 min on 16 vCPUs (AMD EPYC).", "Together these used 13 vCPU-hours."]}}